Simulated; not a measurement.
{"formula": "SrVTeO6", "space_group": "P312", "property": "electric field gradients and quadrupole couplings", "method": {"name": "r²SCAN", "program": "dft", "known_error": "In our tests on 74 crystals, none a known magnet or with a U, 83 quadrupole couplings lay typically 10% from the measured ones, but small ones can be far off, and in four salts with nearly degenerate d orbitals Fe's Mössbauer splittings were mostly 1.6 to 3 times too large."}, "notes": ["The gradients are for atoms at rest. Vzz is the tensor's principal value of largest size. A coupling is the size of eQVzz/h, for the isotope's tabulated quadrupole moment Q (Stone, IAEA, INDC(NDS)-0833, 2021).", "Spin–orbit coupling is left out, which can move the gradients at and beside Te. In our tests it moved some heavy elements' by next to nothing, and Bi's in Bi₂Se₃ by over half.", "The remaining notes are on the crystal's structure and ground state.", "r²SCAN can choose the wrong magnetic order, or give one to a crystal that really has none."], "caution": "The crystal's structure or ground state is in some doubt; see the notes after the results.", "values": {"sites": {"Sr": {"Vzz_1e21_V_per_m2": -2.7, "asymmetry": 0.04, "isotope": "87Sr", "quadrupole_coupling_size_MHz": 19.9, "highest_NQR_line_MHz": 3.32}, "V": {"Vzz_1e21_V_per_m2": -9.86, "asymmetry": 0.21, "Vzz_axis": "along c", "isotope": "51V", "quadrupole_coupling_size_MHz": 12.4, "highest_NQR_line_MHz": 2.65}, "Te": {"Vzz_1e21_V_per_m2": 2.09, "asymmetry": 0.54}, "O": {"Vzz_1e21_V_per_m2": 8.61, "asymmetry": 0.4, "isotope": "17O", "quadrupole_coupling_size_MHz": 5.33, "highest_NQR_line_MHz": 1.55}}}, "structure": {"cell": {"a": 5.165, "c": 5.351}, "sites": [["Sr", "1a", 0, 0, 0], ["V", "1d", "1/3", "2/3", 0.5], ["Te", "1f", "2/3", "1/3", 0.5], ["O", "6l", 0.388, 0.0004, 0.7026]], "relaxed_in": "r²SCAN", "starting_structure": "a calculated one, made by putting other elements into a structure from the Materials Project or the Crystallography Open Database and relaxing it with the learned potential PET-OMat"}, "ground_state": {"method": "r²SCAN", "program": "dft", "energy_above_hull_meV_per_atom": 22, "magnetic_order": "antiferromagnetic"}, "notes_on_the_results": {"notes": ["By Löwdin's projections, V's d orbitals hold 3.16 electrons, and dxy + dx²−y² − (dxz + dyz)/2 − dz² is −0.55, with z along the axis of Vzz. These counts move charge from anions to cations, so they compare only between sites with like neighbours, and to about 0.03 electron. A positive imbalance makes Vzz more positive, but uneven p orbitals, which aren't counted, often outweigh it.", "The gradients are those of the magnetic state, whose order, uneven filling of the orbitals or slight distortion can give a site a gradient or an asymmetry that the structure's symmetry forbids. Where it makes a site's atoms differ, the largest is given. Vzz runs from +8.35 to +8.61 at O. An NQR line leaves out the hyperfine field of that order, which would split it.", "The remaining notes are on the crystal's structure and ground state.", "Without a U, the gap in r²SCAN of a compound with moments on an open d shell can be several times too narrow."]}, "run_times": {"this_property": ["r²SCAN single point with electric field gradients (18 atoms, 256 k-points, spin-polarised): 33 s on 16 vCPUs (AMD EPYC).", "r²SCAN single point (18 atoms, 256 k-points, spin-polarised): 51 s on 16 vCPUs (AMD EPYC).", "Together these used 22 vCPU-minutes."]}}